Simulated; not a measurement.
{"material": "amorphous SiO₂/largely crystalline HfO₂ with an oxide layer of 50% B and 50% Sr", "family": "dipole layers between amorphous silica and largely crystalline hafnia", "design": {"dopant": "B", "codopant": "Sr", "share": 50}, "added_cations_1e14_per_cm2": {"B": 3.63, "Sr": 3.63}, "method": "Learned potentials made this structure. NEP89 quenched the two films, and PET-MAD relaxed them, and then, with every mass set to 25 u, melted the middle of the stack at 5000 K, held it at 3200 K for 4.5 ps, cooled it to 1400 K in 9 ps and then to 100 K, and relaxed it. r²SCAN at 500 eV (PAW, Γ point, dipole correction) then relaxed it for up to 12 steps, towards 0.12 eV/Å. Atoms tagged 0 stayed where the potentials put them, and those tagged 2 moved as one body. The undoped stacks' and crystalline oxides' values were calculated beforehand in the DFT code, with the same PAW files. A threshold shift is the vacuum step of a blank, which is the same stack with a layer of HfO₂, less this stack's.", "check_against_measurements": "This method missed its check: for six elements, differences between mean shifts were 0.32 V off, where 0.25 was allowed and predicting no change gives 0.44. That supports a large change's direction, and not its size. The other quantities are unchecked. No measured shift was compared for B. Measured with Sr alone, in other stacks: the most negative of five caps of unknown dose (Kirsch et al., Applied Physics Letters, 2008), whose shifts were 0.25 to 0.6 V in size (Sivasubramani et al., VLSI Symposium 2007).", "limits": "There is no silicon channel, gate metal or fixed charge, and the layer was put at the interface by hand. The potentials have no explicit long-range electrostatics. PET-MAD's energies favour large dipoles more than r²SCAN's do, so it probably exaggerates differences between layers. The slab's free faces can set its gap. The melt's height is fixed by an assumed volume for each oxide, which the added thickness mostly repeats.", "note": "This is one small glass. Its step scatters from glass to glass by 0.6 to 1.2 V, depending on the layer, so only the mean of many is a prediction. A state's shares are as the DFT code divides it among the atoms, and another division would give other shares.", "zero_of_the_shifts": "The blank only adds HfO₂ to HfO₂, which should shift nothing, yet its vacuum step lies 0.26 ± 0.05 V from that of the stack with no layer, for an unknown cause. So the zero of these shifts is unsure by about that much, and those from the blank were mostly more negative than the measured ones.", "threshold_shift_of_all_cells_V": {"mean": -0.779, "standard_error": 0.09, "cells": 127, "mean_from_the_stack_with_no_layer": -0.516}, "r2SCAN": {"vacuum_step_hafnia_less_silica_eV": 0.197, "slab_gap_eV": 3.756, "highest_filled_state_shares": {"O": 0.95, "Si": 0.0, "Hf": 0.05, "B": 0.0, "Sr": 0.0}, "lowest_empty_state_shares": {"O": 0.66, "Si": 0.22, "Hf": 0.02, "B": 0.01, "Sr": 0.08}, "threshold_shift_V": -1.287, "largest_force_left_eV_per_angstrom": 0.088, "dopants": {"B": {"effective_coordination_number": 2.96, "oxygen_bond_angstrom": 1.372, "share_of_its_oxygens_on_Si": 0.17, "share_of_its_oxygens_on_Hf": 0.58}, "Sr": {"effective_coordination_number": 5.53, "oxygen_bond_angstrom": 2.549, "share_of_its_oxygens_on_Si": 0.32, "share_of_its_oxygens_on_Hf": 0.63}}, "Si_O_Si_bridges": 45, "oxygens_on_one_Si": 6, "O_O_bonds": 0}, "structure_from_the_learned_potentials": {"cell_angstrom": [10.5, 10.5, 29.0], "elements": "O O O Si O O Si Si O O O O O O Si O O Si Si O O O Si O O Si Si Si Si O O O Si Si O O O O O O O O O Si O Si O O O O O O Si Si Si O Si O Si O Si O O Si O Si Si O O O O O O O Hf Hf O O O Hf O O O Hf O Hf Hf O O O O Hf O Hf O O Hf O Hf O Hf O O Hf O Hf O O O O O O Hf O O O O Hf Hf Hf O O O O O Hf O Hf O O O Hf Hf Hf O O Hf O Hf O O O O O B O Sr O B O O Sr O B Sr B O O O O O Sr", "tags": "010101000100110001111001111100000010100001110011001100111000000011110011212111122111122221111111211112222122122221112211222111121211211221221121111111111111111111", "positions_angstrom": [[1.491, 1.993, 8.94], [2.1, 4.214, 10.303], [9.067, 2.102, 5.434], [4.941, 9.338, 11.722], [9.126, 8.83, 7.592], [1.077, 6.154, 11.691], [10.117, 4.784, 8.316], [3.852, 3.66, 6.603], [1.049, 8.034, 7.658], [5.016, 8.356, 10.412], [8.272, 7.332, 5.591], [5.706, 0.946, 8.161], [6.666, 1.78, 10.212], [0.088, 10.289, 8.826], [5.2, 6.271, 7.218], [8.322, 10.027, 5.396], [3.523, 3.583, 8.163], [0.543, 0.992, 9.765], [0.774, 4.689, 11.069], [9.895, 1.839, 10.624], [9.133, 9.929, 11.753], [2.605, 4.09, 5.691], [10.39, 8.672, 8.594], [1.276, 0.181, 10.977], [7.901, 7.648, 11.349], [9.929, 2.322, 12.226], [7.779, 9.254, 11.141], [7.976, 6.9, 12.822], [1.323, 4.971, 6.065], [8.034, 4.657, 5.788], [4.728, 7.453, 6.212], [4.507, 6.543, 8.665], [7.152, 0.854, 8.912], [3.943, 8.838, 6.508], [2.542, 7.769, 10.276], [4.949, 4.838, 6.513], [10.106, 4.766, 9.928], [9.481, 3.463, 7.612], [6.614, 1.457, 5.715], [8.233, 0.871, 7.693], [0.058, 4.29, 5.326], [7.531, 9.919, 9.682], [0.465, 3.594, 12.245], [3.887, 7.893, 9.342], [1.112, 4.947, 7.693], [1.286, 8.006, 6.046], [8.549, 2.704, 12.945], [3.95, 2.51, 10.34], [4.82, 10.1, 6.081], [6.773, 6.34, 7.479], [6.694, 5.994, 13.237], [10.436, 7.943, 10.039], [9.26, 3.594, 5.994], [5.319, 1.043, 6.571], [2.736, 3.026, 9.422], [1.133, 10.208, 19.709], [5.184, 1.72, 10.978], [9.29, 6.03, 7.676], [9.034, 8.709, 5.967], [0.013, 8.662, 5.318], [8.076, 6.075, 6.595], [2.578, 8.879, 5.657], [1.52, 6.485, 5.568], [8.101, 0.973, 6.07], [4.11, 8.731, 12.918], [1.158, 7.649, 11.099], [0.203, 10.159, 12.085], [0.899, 8.692, 12.41], [3.565, 8.89, 8.086], [4.25, 2.17, 6.175], [4.498, 0.263, 11.119], [6.537, 9.683, 12.137], [7.159, 5.316, 22.976], [7.717, 2.638, 16.924], [4.447, 5.553, 23.076], [5.168, 8.981, 19.425], [6.233, 3.06, 14.505], [0.631, 2.633, 16.866], [9.642, 4.16, 15.132], [4.563, 1.65, 23.115], [8.471, 0.202, 23.118], [9.14, 0.394, 18.111], [7.1, 3.593, 19.666], [8.26, 9.181, 17.787], [9.092, 5.764, 12.998], [7.228, 7.244, 22.29], [1.664, 3.509, 21.507], [5.525, 7.266, 23.509], [0.244, 3.434, 23.095], [3.641, 9.628, 18.377], [8.176, 8.164, 13.882], [9.479, 3.696, 17.095], [2.335, 6.294, 14.861], [0.579, 1.404, 18.542], [8.434, 1.341, 20.803], [2.027, 7.101, 19.659], [9.821, 9.024, 22.911], [2.655, 4.282, 19.928], [3.376, 5.624, 18.809], [6.108, 8.952, 17.391], [5.731, 3.31, 16.652], [8.287, 8.002, 23.682], [8.574, 6.126, 21.145], [9.437, 5.053, 22.67], [5.954, 1.9, 21.682], [3.649, 1.028, 17.458], [2.977, 2.06, 22.034], [5.157, 5.34, 21.261], [1.628, 10.488, 17.051], [2.592, 4.966, 22.513], [3.241, 10.442, 23.275], [8.746, 8.957, 21.201], [6.649, 3.822, 21.528], [5.067, 4.918, 17.673], [3.736, 9.507, 20.923], [10.081, 8.307, 18.358], [0.02, 6.713, 23.156], [4.436, 8.88, 22.745], [6.329, 6.591, 17.229], [7.673, 1.795, 18.917], [4.894, 3.601, 23.59], [5.755, 10.461, 23.236], [8.282, 3.24, 22.574], [6.983, 5.059, 15.976], [7.633, 7.311, 18.768], [9.445, 6.667, 19.393], [2.364, 5.405, 17.079], [9.648, 1.745, 22.452], [8.042, 7.513, 16.24], [0.469, 0.296, 23.063], [9.644, 5.421, 18.003], [7.995, 4.459, 14.176], [7.091, 0.06, 21.61], [1.662, 8.868, 18.356], [9.557, 2.738, 18.892], [3.14, 7.294, 22.971], [1.95, 0.164, 21.542], [6.835, 10.285, 19.431], [1.556, 6.771, 21.764], [6.061, 8.714, 21.342], [0.613, 1.823, 20.919], [0.304, 5.192, 21.042], [1.098, 8.74, 21.878], [5.552, 1.755, 17.996], [5.201, 3.118, 13.518], [4.555, 9.997, 15.844], [1.969, 3.752, 15.111], [4.888, 7.106, 18.847], [2.244, 6.467, 16.198], [5.096, 7.594, 15.835], [4.155, 3.916, 13.565], [4.405, 6.354, 13.647], [3.919, 2.528, 16.111], [5.204, 8.908, 16.303], [2.498, 9.129, 14.801], [8.159, 8.421, 15.236], [0.084, 0.981, 13.072], [5.528, 2.205, 12.492], [8.26, 9.72, 15.692], [2.542, 1.848, 18.793], [2.08, 7.727, 16.71], [7.316, 0.781, 14.025]]}, "structure_after_r2SCAN": {"cell_angstrom": [10.5, 10.5, 29.0], "elements": "O O O Si O O Si Si O O O O O O Si O O Si Si O O O Si O O Si Si Si Si O O O Si Si O O O O O O O O O Si O Si O O O O O O Si Si Si O Si O Si O Si O O Si O Si Si O O O O O O O Hf Hf O O O Hf O O O Hf O Hf Hf O O O O Hf O Hf O O Hf O Hf O Hf O O Hf O Hf O O O O O O Hf O O O O Hf Hf Hf O O O O O Hf O Hf O O O Hf Hf Hf O O Hf O Hf O O O O O B O Sr O B O O Sr O B Sr B O O O O O Sr", "tags": "010101000100110001111001111100000010100001110011001100111000000011110011212111122111122221111111211112222122122221112211222111121211211221221121111111111111111111", "positions_angstrom": [[1.491, 1.993, 8.94], [2.096, 4.221, 10.282], [9.067, 2.102, 5.434], [5.036, 9.339, 11.63], [9.126, 8.83, 7.592], [1.144, 6.131, 11.657], [10.117, 4.784, 8.316], [3.852, 3.66, 6.603], [1.049, 8.034, 7.658], [5.104, 8.327, 10.343], [8.272, 7.332, 5.591], [5.706, 0.946, 8.161], [6.698, 1.845, 10.157], [0.109, 10.283, 8.78], [5.2, 6.271, 7.218], [8.322, 10.027, 5.396], [3.523, 3.583, 8.163], [0.564, 0.964, 9.743], [0.76, 4.674, 11.07], [9.906, 1.783, 10.582], [9.22, 9.871, 11.629], [2.605, 4.09, 5.691], [10.39, 8.672, 8.594], [1.328, 0.138, 10.921], [7.912, 7.609, 11.162], [9.975, 2.241, 12.185], [7.83, 9.229, 11.098], [8.145, 6.796, 12.584], [1.323, 4.971, 6.065], [8.034, 4.657, 5.788], [4.728, 7.453, 6.212], [4.507, 6.543, 8.665], [7.152, 0.854, 8.912], [3.943, 8.838, 6.508], [2.596, 7.765, 10.273], [4.949, 4.838, 6.513], [10.102, 4.757, 9.917], [9.481, 3.463, 7.612], [6.614, 1.457, 5.715], [8.233, 0.871, 7.693], [0.058, 4.29, 5.326], [7.521, 9.932, 9.665], [0.525, 3.5, 12.18], [3.916, 7.899, 9.336], [1.112, 4.947, 7.693], [1.286, 8.006, 6.046], [8.57, 2.582, 12.853], [3.963, 2.514, 10.347], [4.82, 10.1, 6.081], [6.773, 6.34, 7.479], [6.889, 5.965, 13.189], [10.488, 7.924, 10.021], [9.26, 3.594, 5.994], [5.319, 1.043, 6.571], [2.739, 3.024, 9.431], [1.472, 10.09, 19.355], [5.223, 1.713, 10.927], [9.29, 6.03, 7.676], [9.034, 8.709, 5.967], [0.013, 8.662, 5.318], [8.076, 6.075, 6.595], [2.578, 8.879, 5.657], [1.52, 6.485, 5.568], [8.101, 0.973, 6.07], [4.148, 8.731, 12.769], [1.208, 7.621, 11.082], [0.26, 10.111, 12.039], [0.969, 8.661, 12.38], [3.565, 8.89, 8.086], [4.25, 2.17, 6.175], [4.604, 0.228, 10.951], [6.61, 9.637, 12.123], [7.545, 5.169, 22.602], [8.004, 2.314, 16.484], [4.833, 5.406, 22.702], [5.532, 8.841, 19.072], [6.359, 3.183, 14.317], [0.866, 2.496, 16.495], [9.941, 4.081, 14.775], [4.95, 1.504, 22.741], [8.857, 0.055, 22.744], [9.534, 0.233, 17.789], [7.393, 3.432, 19.245], [8.64, 9.016, 17.51], [9.202, 5.587, 12.576], [7.614, 7.097, 21.915], [2.051, 3.362, 21.133], [5.911, 7.119, 23.135], [0.631, 3.287, 22.721], [4.004, 9.481, 18.009], [8.544, 8.035, 13.597], [9.709, 3.561, 16.725], [2.493, 6.219, 14.504], [0.878, 1.302, 18.197], [8.796, 1.207, 20.43], [2.353, 6.984, 19.282], [10.207, 8.877, 22.537], [3.021, 4.174, 19.542], [3.686, 5.522, 18.421], [6.467, 8.776, 17.064], [6.044, 3.178, 16.462], [8.673, 7.855, 23.308], [8.96, 5.979, 20.771], [9.823, 4.906, 22.296], [6.34, 1.753, 21.308], [3.955, 0.894, 17.148], [3.364, 1.913, 21.66], [5.543, 5.193, 20.887], [1.99, 10.38, 16.704], [2.979, 4.819, 22.139], [3.628, 10.296, 22.901], [9.132, 8.81, 20.826], [7.035, 3.675, 21.154], [5.341, 4.828, 17.311], [4.102, 9.365, 20.545], [10.46, 8.151, 18.015], [0.406, 6.566, 22.781], [4.822, 8.733, 22.371], [6.696, 6.451, 16.969], [8.014, 1.611, 18.564], [5.28, 3.454, 23.216], [6.141, 10.314, 22.862], [8.668, 3.093, 22.2], [7.512, 4.822, 15.941], [8.034, 7.128, 18.45], [9.892, 6.478, 19.046], [2.65, 5.284, 16.699], [10.034, 1.598, 22.078], [8.375, 7.348, 15.916], [0.855, 0.149, 22.689], [10.088, 5.255, 17.649], [8.214, 4.374, 13.968], [7.477, -0.087, 21.236], [2.014, 8.741, 18.047], [9.837, 2.619, 18.518], [3.526, 7.147, 22.597], [2.336, 0.017, 21.168], [7.241, 10.107, 19.047], [1.943, 6.624, 21.39], [6.448, 8.568, 20.968], [0.966, 1.704, 20.534], [0.687, 5.053, 20.656], [1.485, 8.593, 21.504], [5.851, 1.58, 17.728], [5.306, 3.123, 13.376], [5.008, 9.86, 15.463], [2.2, 3.666, 14.81], [5.24, 6.967, 18.545], [2.5, 6.364, 15.843], [5.431, 7.419, 15.534], [4.272, 3.932, 13.321], [4.555, 6.334, 13.326], [4.271, 2.377, 15.796], [5.57, 8.733, 15.96], [2.649, 9.141, 14.603], [8.52, 8.282, 14.949], [0.154, 0.928, 13.014], [5.556, 2.075, 12.47], [8.64, 9.57, 15.42], [2.86, 1.734, 18.458], [2.416, 7.614, 16.399], [7.23, 0.718, 14.238]]}, "run_times": ["melt and quench of 2 cells with the learned potential PET-MAD, 64 runs (162 atoms): 2,868 to 6,389 s each on 4 vCPUs (AMD EPYC).", "r²SCAN relaxation, 128 runs (162 atoms): 114 to 1,656 s each on 16 vCPUs (AMD EPYC, Intel Xeon).", "HSE06 single point, 4 runs (162 atoms): 556 to 766 s each on 16 vCPUs (AMD EPYC, Intel Xeon)."]}